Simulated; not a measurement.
{"formula": "CaNi2CuGa4", "space_group": "R-3m", "property": "relaxed structure and formation energy", "method": {"name": "r²SCAN", "program": "dft", "known_error": "On alloys and other crystals with few anions or none in our tests, it missed measured formation enthalpies by 0.05 eV per atom and volumes by 1.5% on average. Its competing phases and elements may have used any of our builds. Put on one zero, their energies agreed within 0.13 meV per atom in nine of ten, but about one magnetic run in fifty ended in another state."}, "notes": ["A learned potential took the relaxation's first steps, and DFT finished it. No distortion of lower symmetry was looked for, except any that an order of spins or orbitals brings, so the crystal may be unstable against one.", "The hull is built from a list of measured and predicted phases of these elements, in the same method. Most of those were relaxed by a learned potential and then loosely by DFT, which in a few left the potential's cell as it was.", "In our tests the cohesive energies of 22 transition metals missed by 0.4 eV per atom on average, and a compound carries its elements' errors in proportion.", "The states at the Fermi level are averaged over about 0.1 eV.", "A label such as Ga1 counts that element's sites, in the structure's order.", "The formation energy is relative to fcc Ca, ferromagnetic fcc Ni, fcc Cu and α-Ga.", "Our list of phases has no other structure of this formula, so none was compared."], "values": {"formation_energy_eV_per_atom": -0.34, "energy_above_hull_meV_per_atom": 101, "cohesive_energy_eV_per_atom": 3.67, "band_gap_eV": 0.0, "states_at_fermi_level_per_eV_per_atom": 0.39, "unenhanced_sommerfeld_coefficient_mJ_per_K2_per_mol_of_atoms": 0.92, "density_g_per_cm3": 6.49, "volume_Å3_per_atom": 15.99, "magnetic_order": "none", "dimensions_of_bonding": 3, "is_polar": false, "nearest_neighbours_Å": {"Ni–Ga": 2.43, "Cu–Ga": 2.51, "Ca–Ga": 3.06}, "neighbours": {"Ca": "6 Ga at 3.06 Å", "Ni": "7 Ga (3 at 2.43, 3 at 2.52 and 1 at 2.60 Å) and 3 Cu at 2.84 Å", "Cu": "8 Ga (2 at 2.51 and 6 at 2.55 Å) and 6 Ni at 2.84 Å", "Ga1": "4 Ni (3 at 2.43 and 1 at 2.60 Å), 3 Cu at 2.55 Å and 3 Ga at 2.80 Å", "Ga2": "1 Cu at 2.51 Å, 3 Ni at 2.52 Å, 3 Ga at 2.80 Å and 3 Ca at 3.06 Å"}, "shortest_distances_of_other_pairs_Å": {"Ca–Ni": 3.7, "Ni–Ni": 3.98}, "lowest_mixture_of_other_formulas": [{"formula": "CaNi2Ga3", "space_group": "Cmcm", "share_of_atoms": 0.458, "formation_energy_eV_per_atom": -0.514, "structure_is_from": "the Materials Project"}, {"formula": "Ni2Ga3", "space_group": "P-3m1", "share_of_atoms": 0.243, "formation_energy_eV_per_atom": -0.426, "structure_is_from": "the Materials Project"}, {"formula": "CaCu9Ga4", "space_group": "I4/mcm", "share_of_atoms": 0.194, "formation_energy_eV_per_atom": -0.201, "structure_is_from": "Alexandria"}, {"formula": "CaGa2", "space_group": "P6_3/mmc", "share_of_atoms": 0.104, "formation_energy_eV_per_atom": -0.601, "structure_is_from": "the Materials Project"}], "energy_above_that_mixture_meV_per_atom": 101}, "structure": {"cell": {"a": 4.065, "c": 26.82}, "sites": [["Ca", "3a", 0, 0, 0], ["Ni", "6c", 0, 0, 0.2266], ["Cu", "3b", 0, 0, 0.5], ["Ga", "6c", 0, 0, 0.1297], ["Ga", "6c", 0, 0, 0.4064]], "relaxed_in": "r²SCAN", "before_relaxation": {"source": "a calculated one from the Alexandria database", "space_group": "R-3m", "cell": {"a": 4.118, "c": 26.939}, "sites": [["Ca", "3a", 0, 0, 0], ["Ni", "6c", 0, 0, 0.2273], ["Cu", "3b", 0, 0, 0.5], ["Ga", "6c", 0, 0, 0.1293], ["Ga", "6c", 0, 0, 0.405]]}}, "notes_on_the_results": {"notes": ["No lower state came from starting with parallel or opposed spins."]}, "run_times": {"relaxation_and_ground_state": ["The learned potential PET-OMat, first guess at the structure, which DFT may not use (8 atoms): 9 s on 4 vCPUs (AMD EPYC).", "r²SCAN single point, 8 runs (8 atoms): from 4 s (338 k-points, light settings) to 19 s (338 k-points, spin-polarised, light settings) on 4 vCPUs (AMD EPYC), summing to 78 s.", "r²SCAN single point, 4 runs (16 atoms, spin-polarised, light settings): from 10 s (169 k-points) to 22 s (196 k-points) on 16 vCPUs (AMD EPYC), summing to 63 s.", "r²SCAN relaxation (8 atoms, 392 k-points, 5 steps): 9 s on 16 vCPUs (AMD EPYC).", "r²SCAN single point with band energies (8 atoms, 432 k-points, bands at 208 k-points): 8 s on 16 vCPUs (AMD EPYC).", "Together these used 27 vCPU-minutes."]}}